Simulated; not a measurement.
{"formula": "SrMg2Bi2", "space_group": "P-3m1", "property": "surface energy and band edges", "of": {"face": "(0 0 0 1)", "termination": "Mg, with Bi at 0.96 Å beneath it as cut"}, "method": {"name": "r²SCAN+rVV10 on a slab, with HSE06 for the band edges that are marked so", "program": "dft", "known_error": "In our tests on ten faces, ionisation energies were on average 0.4 eV off in HSE06 and 0.8 in r²SCAN, and up to 1.1 and 1.7 too low (MgO), and seven faces' affinities 0.3 and 0.4 eV off on average, and up to 0.9 and 1.2; the surface energy is untested."}, "notes": ["The band edges are the crystal's own, and leave out the face's states in the gap.", "The cut breaks 10.0 Mg–Bi (2.96 Å) bonds per nm², besides 15.0 Mg–Mg (3.41 Å) contacts, for the two new faces together.", "The slab is bare and stoichiometric. A learned potential (PET-OMat) chose its cut and starting positions, from which r²SCAN+rVV10 relaxed it, with its middle held. A reconstruction may have been missed.", "The remaining notes are on the crystal's structure and ground state.", "The ground state's two gaps alone don't show whether spin–orbit coupling has inverted the bands.", "Without spin–orbit coupling, the gap in r²SCAN+rVV10 of a compound of Pb, Bi or Po can be far wider than the real one, as it is in PbTe and Bi₂Te₃.", "With spin–orbit coupling a gap in r²SCAN+rVV10 is usually too narrow, unless the bands are inverted, so it needn't be nearer the real one than the gap without."], "caution": "Some of these results are doubtful; see the notes after them.", "values": {"surface_energy_J_per_m2": 0.63, "ionisation_energy_eV": 3.89, "electron_affinity_eV": 2.76, "ionisation_energy_hse06_eV": 3.94, "electron_affinity_hse06_eV": 2.81, "gap_at_face_eV": 1.0, "empty_surface_states_below_conduction_bottom_eV": 0.14, "tensile_surface_stress_averaged_over_directions_N_per_m": 0.3, "outer_atoms_move_out_from_slab_middle_A": {"Mg": -0.25}}, "structure": {"cell": {"a": 4.798, "c": 7.936}, "sites": [["Sr", "1a", 0, 0, 0], ["Mg", "2d", "1/3", "2/3", 0.3742], ["Bi", "2d", "1/3", "2/3", 0.7467]], "relaxed_in": "r²SCAN+rVV10", "starting_structure": "a calculated one from the Materials Project", "slab": {"atoms": 15, "thickness_A": 23.8, "surface_cell": {"a": 4.8, "b": 4.8, "gamma": 120.0}}}, "ground_state": {"method": "r²SCAN+rVV10", "program": "dft", "energy_above_hull_meV_per_atom": 0, "magnetic_order": "none"}, "notes_on_the_results": {"notes": ["The values leave out spin–orbit coupling, which takes the crystal's gap from 1.13 to 0.56 eV, and can move both band edges. If it inverts the bands, the real face may have states that cross the gap."]}, "run_times": {"this_property": ["The learned potential PET-OMat, first guess at the structure, which DFT may not use (5 atoms): 8 s on 4 vCPUs (Intel Xeon).", "The learned potential PET-OMat, screening and relaxations of candidate slabs, 3 runs (at most 128 atoms): from 22 s (1 face) to 1.9 min (12 faces) on 16 vCPUs, summing to 2.7 min.", "r²SCAN+rVV10 relaxation in a fixed cell, 5 runs (cell with vacuum): from 7 s (15 atoms, 16 k-points, 2 steps) to 46 s (60 atoms, 6 k-points, 5 steps) on 16 vCPUs (AMD EPYC), summing to 2.1 min.", "r²SCAN+rVV10 relaxation in a fixed cell (10 atoms, 16 k-points, cell with vacuum, 4 steps): 15 s on 4 vCPUs (AMD EPYC).", "r²SCAN+rVV10 single point, 5 runs (cell with vacuum): from 13 s (20 atoms, 15 k-points) to 33 s (60 atoms, 9 k-points) on 16 vCPUs (AMD EPYC), summing to 2.0 min.", "r²SCAN+rVV10 single point, 7 runs: from 7 s (5 atoms, 100 k-points) to 25 s (20 atoms, 6 k-points, cell with vacuum) on 4 vCPUs (AMD EPYC), summing to 94 s.", "r²SCAN+rVV10 single point with band energies, 3 runs (cell with vacuum): from 12 s (15 atoms, 25 k-points, bands at 12 k-points) to 77 s (60 atoms, 9 k-points, bands at 14 k-points) on 16 vCPUs (AMD EPYC), summing to 1.9 min.", "r²SCAN+rVV10 single point with band energies, 2 runs (5 atoms, bands at 1 k-point): 8 s (75 k-points) and 9 s (144 k-points) on 4 vCPUs (AMD EPYC).", "HSE06 single point with band energies (5 atoms, 144 k-points, bands at 1 k-point): 16 s on 16 vCPUs (AMD EPYC).", "HSE06 single point, 3 runs (cell with vacuum): from 34 s (10 atoms, 9 k-points) to 31 min (40 atoms, 4 k-points) on 16 vCPUs (AMD EPYC), summing to 38 min.", "Together these used 13 vCPU-hours.", "These runs were for 3 cuts of its faces together."]}}